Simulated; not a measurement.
{"formula": "C6H16MgO8", "space_group": "P2_1/c", "property": "electric field gradients and quadrupole couplings", "method": {"name": "r²SCAN+rVV10", "program": "dft", "known_error": "In our tests on 74 crystals, 83 quadrupole couplings of various elements lay typically 10% from the measured ones, and within 25% four times in five, though small ones can be far off."}, "notes": ["The gradients are for atoms at rest. Vzz is the tensor's principal value of largest size. A coupling is the size of eQVzz/h, for the isotope's tabulated quadrupole moment Q (Stone, IAEA, INDC(NDS)-0833, 2021). A site's number counts its element's sites in the structure's order.", "Our tests had no ²H. Where water or a CH₃, NH₃ or NH₄ group turns, a measured coupling is an average, and can be far smaller.", "The remaining notes are on the crystal's structure and ground state.", "The gap in r²SCAN+rVV10 is typically 20 to 30% too narrow, by our tests."], "caution": "Some of these results are doubtful; see the notes after them.", "values": {"sites": {"Mg": {"Vzz_1e21_V_per_m2": -0.48, "asymmetry": 0.75, "Vzz_axis": "at 30° to its shortest bond (to O)", "isotope": "25Mg", "quadrupole_coupling_size_MHz": 2.3, "highest_NQR_line_MHz": 0.633}, "H1": {"Vzz_1e21_V_per_m2": 2.99, "asymmetry": 0.12, "isotope": "2H", "quadrupole_coupling_size_MHz": 0.206, "highest_NQR_line_MHz": 0.161}, "H2": {"Vzz_1e21_V_per_m2": 2.93, "asymmetry": 0.12, "isotope": "2H", "quadrupole_coupling_size_MHz": 0.203, "highest_NQR_line_MHz": 0.158}, "H3": {"Vzz_1e21_V_per_m2": 2.71, "asymmetry": 0.03, "isotope": "2H", "quadrupole_coupling_size_MHz": 0.187, "highest_NQR_line_MHz": 0.142}, "H4": {"Vzz_1e21_V_per_m2": 2.71, "asymmetry": 0.03, "isotope": "2H", "quadrupole_coupling_size_MHz": 0.187, "highest_NQR_line_MHz": 0.142}, "H5": {"Vzz_1e21_V_per_m2": 2.69, "asymmetry": 0.02, "isotope": "2H", "quadrupole_coupling_size_MHz": 0.186, "highest_NQR_line_MHz": 0.14}, "H6": {"Vzz_1e21_V_per_m2": 3.86, "asymmetry": 0.09, "isotope": "2H", "quadrupole_coupling_size_MHz": 0.267, "highest_NQR_line_MHz": 0.206}, "H7": {"Vzz_1e21_V_per_m2": 2.73, "asymmetry": 0.05, "isotope": "2H", "quadrupole_coupling_size_MHz": 0.189, "highest_NQR_line_MHz": 0.144}, "H8": {"Vzz_1e21_V_per_m2": 3.01, "asymmetry": 0.13, "isotope": "2H", "quadrupole_coupling_size_MHz": 0.208, "highest_NQR_line_MHz": 0.163}, "C1": {"Vzz_1e21_V_per_m2": 4.23, "asymmetry": 0.51}, "C2": {"Vzz_1e21_V_per_m2": 0.78, "asymmetry": 0.91}, "C3": {"Vzz_1e21_V_per_m2": -0.75, "asymmetry": 0.91}, "O1": {"Vzz_1e21_V_per_m2": -11.6, "asymmetry": 0.65, "isotope": "17O", "quadrupole_coupling_size_MHz": 7.21, "highest_NQR_line_MHz": 2.02}, "O2": {"Vzz_1e21_V_per_m2": -13.1, "asymmetry": 0.87, "isotope": "17O", "quadrupole_coupling_size_MHz": 8.11, "highest_NQR_line_MHz": 2.19}, "O3": {"Vzz_1e21_V_per_m2": -12.1, "asymmetry": 0.79, "isotope": "17O", "quadrupole_coupling_size_MHz": 7.47, "highest_NQR_line_MHz": 2.05}, "O4": {"Vzz_1e21_V_per_m2": -11.9, "asymmetry": 0.81, "isotope": "17O", "quadrupole_coupling_size_MHz": 7.34, "highest_NQR_line_MHz": 2.01}}}, "structure": {"cell": {"a": 4.682, "b": 9.566, "c": 11.75, "beta": 99.72}, "sites": [["Mg", "2a", 0, 0, 0], ["H", "4e", 0.1261, 0.1967, 0.8785], ["H", "4e", 0.1859, 0.6922, 0.3532], ["H", "4e", 0.2213, 0.0558, 0.4281], ["H", "4e", 0.2735, 0.6168, 0.9769], ["H", "4e", 0.3336, 0.1517, 0.6363], ["H", "4e", 0.4135, 0.1794, 0.9752], ["H", "4e", 0.345, 0.5254, 0.1771], ["H", "4e", 0.4052, 0.5649, 0.3743], ["C", "4e", 0.2971, 0.5957, 0.7402], ["C", "4e", 0.3863, 0.5253, 0.9502], ["C", "4e", 0.4779, 0.0615, 0.6557], ["O", "4e", 0.11, 0.6883, 0.7484], ["O", "4e", 0.203, 0.1802, 0.9613], ["O", "4e", 0.2585, 0.617, 0.4088], ["O", "4e", 0.3035, 0.5279, 0.6475]], "relaxed_in": "r²SCAN+rVV10", "starting_structure": "a measured one from the Crystallography Open Database"}, "ground_state": {"method": "r²SCAN+rVV10", "program": "dft", "energy_above_hull_meV_per_atom": 50, "magnetic_order": "none"}, "notes_on_the_results": {"notes": ["Where the asymmetry is near 1, Vzz's sign and axis say little.", "The remaining notes are on the crystal's structure and ground state.", "Its volume ends 6% smaller than in the measured structure from which it began. The calculation leaves out thermal and zero-point expansion."]}, "run_times": {"this_property": ["r²SCAN+rVV10 single point with electric field gradients (62 atoms, 84 k-points): 16 s on 16 vCPUs (AMD EPYC)."]}}